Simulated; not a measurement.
{"formula": "Ta2PdS6", "space_group": "C2/m", "property": "Seebeck coefficient against doping and temperature", "of": {"carriers": "electrons"}, "method": {"name": "Boltzmann equation at a constant relaxation time, on HSE06's bands with spin–orbit coupling, as our own script fitted them to its levels and r²SCAN's", "program": "The DFT code and BoltzTraP2 26.3.1", "known_error": "In our tests on five undoped semimetals at 300 K, it had the wrong sign in two, and missed the measured coefficients by 8 to 79 μV/K, while it gave another, Fe₂VAl, a false gap of about 1 eV. In later tests with the DFT code on ScAs and WSi₂, whose bands overlap by over 1 eV, it had the right signs, and missed their small coefficients by up to 7 μV/K. In our tests on 16 doped crystals with gaps under 1 eV in r²SCAN, it missed 66 measured coefficients by 20 μV/K in the median, and nine in ten by under 70."}, "notes": ["BoltzTraP2 interpolated the bands from 574 k-points that symmetry leaves distinct, and misses further points near the edges by about 1 meV.", "The undoped values hang on the gap, and the coefficient above all on the assumption that electrons and holes have the same relaxation time. At 300 K they hold only for a perfect crystal, since a real one's defects can outnumber so few carriers.", "Each mass is that of one parabolic band with as many electrons and the same conductivity or Seebeck coefficient. Those are of the electrons alone, and count the undoped crystal's own among them.", "While one sign of carrier conducts, the coefficient depends on how the relaxation time changes with energy, and not on its length. The second set of values has scattering in proportion to the density of states, which in doped crystals missed measurements by more, nearly always falling short, and sometimes had the wrong sign.", "The highest power factor is sought among the dopings of 10¹⁷ to 10²¹ per cm³ that give the coefficient the carriers' own sign, and leave the Fermi level within 0.5 eV of the gap.", "Doping only moves the Fermi level in the static crystal's bands, which is crude at 10²¹ per cm³. Phonon drag and polarons are left out, and whether the crystal can be so doped or so heated isn't calculated."], "caution": "Some of these results are doubtful; see the notes after them.", "values": {"net_doping_per_cm3": [1e+18, 1e+19, 1e+20, 1e+21], "seebeck_coefficient_microvolt_per_K": {"300 K": [-585, -410, -212, -38], "600 K": [17, -225, -261, -73], "900 K": [28, -20, -231, -99]}, "seebeck_coefficient_with_scattering_by_density_of_states_microvolt_per_K": {"300 K": [-457, -406, -213, -41], "600 K": [227, 53, -254, -72], "900 K": [159, 136, -134, -93]}, "seebeck_coefficient_by_axis_microvolt_per_K": {"best conducting": {"300 K": [-587, -411, -213, -36], "600 K": [9, -231, -260, -71], "900 K": [24, -24, -231, -96]}, "second": {"300 K": [-567, -397, -199, -48], "600 K": [88, -165, -258, -89], "900 K": [70, 25, -221, -117]}, "third": {"300 K": [-567, -416, -222, -78], "600 K": [7, -238, -306, -108], "900 K": [-84, -130, -290, -123]}}, "conductivity_over_relaxation_time_1e18_per_ohm_m_s": {"300 K": [0.062, 0.61, 6.0, 51], "600 K": [0.79, 0.92, 5.6, 50], "900 K": [3.5, 3.4, 6.1, 49]}, "conductivity_over_relaxation_time_by_axis_1e18_per_ohm_m_s": {"best conducting": {"300 K": [0.17, 1.6, 16, 140], "600 K": [2.1, 2.5, 15, 140], "900 K": [9.2, 9.0, 16, 130]}, "second": {"300 K": [0.018, 0.17, 1.6, 13], "600 K": [0.25, 0.26, 1.4, 13], "900 K": [1.1, 1.1, 1.7, 14]}, "third": {"300 K": [0.0018, 0.017, 0.17, 2.8], "600 K": [0.032, 0.035, 0.21, 3.0], "900 K": [0.13, 0.13, 0.27, 3.0]}}, "undoped_seebeck_coefficient_microvolt_per_K": {"300 K": 90, "600 K": 50, "900 K": 33}, "undoped_seebeck_coefficient_with_scattering_by_density_of_states_microvolt_per_K": {"300 K": 480, "600 K": 238, "900 K": 161}, "undoped_seebeck_coefficient_by_axis_microvolt_per_K": {"best conducting": {"300 K": 76, "600 K": 42, "900 K": 29}, "second": {"300 K": 171, "600 K": 117, "900 K": 74}, "third": {"300 K": 297, "600 K": 37, "900 K": -79}}, "undoped_conductivity_over_relaxation_time_1e18_per_ohm_m_s": {"300 K": 0.016, "600 K": 0.8, "900 K": 3.5}, "undoped_conductivity_over_relaxation_time_by_axis_1e18_per_ohm_m_s": {"best conducting": {"300 K": 0.041, "600 K": 2.1, "900 K": 9.2}, "second": {"300 K": 0.0051, "600 K": 0.26, "900 K": 1.1}, "third": {"300 K": 0.00077, "600 K": 0.032, "900 K": 0.13}}, "undoped_carriers_of_each_sign_per_cm3": {"300 K": 9.8e+16, "600 K": 5.5e+18, "900 K": 2.5e+19}, "fermi_level_above_the_conduction_band_bottom_eV": {"300 K": [-0.13, -0.07, 0.0, 0.16], "600 K": [-0.21, -0.17, -0.05, 0.16], "900 K": [-0.23, -0.21, -0.11, 0.15]}, "conductivity_mass_in_electron_masses": {"300 K": [0.46, 0.46, 0.47, 0.55], "600 K": [0.5, 0.5, 0.51, 0.56], "900 K": [0.53, 0.53, 0.53, 0.58]}, "seebeck_mass_in_electron_masses": {"300 K": [2.4, 2.4, 2.3, 1.3], "600 K": [1.8, 1.8, 1.8, 1.3], "900 K": [1.6, 1.6, 1.5, 1.2]}, "highest_power_factor_over_relaxation_time_1e10_W_per_m_K2_s": {"300 K": 28, "600 K": 47, "900 K": 62}, "doping_at_that_power_factor_per_cm3": {"300 K": 2e+20, "600 K": 3e+20, "900 K": 4e+20}, "seebeck_coefficient_at_that_power_factor_microvolt_per_K": {"300 K": -176, "600 K": -175, "900 K": -167}, "gap_of_these_bands_eV": 0.32}, "structure": {"cell": {"a": 11.893, "b": 3.278, "c": 9.992, "beta": 115.71}, "sites": [["Pd", "2a", 0, 0, 0], ["Ta", "4i", 0.3151, 0, 0.7059], ["S", "4i", 0.0128, 0, 0.241], ["S", "4i", 0.2172, 0, 0.1277], ["S", "4i", 0.3397, 0, 0.4592]], "relaxed_in": "r²SCAN+rVV10", "starting_structure": "a measured one from the Crystallography Open Database"}, "ground_state": {"method": "r²SCAN+rVV10", "program": "dft", "energy_above_hull_meV_per_atom": 0, "magnetic_order": "none"}, "notes_on_the_results": {"notes": ["The bands are r²SCAN's, corrected by a fit to HSE06's own levels at 45 k-points. Near the edges the fit misses a point that is left out of it by about 4 meV, on average.", "The bands have a gap of 0.32 eV, against an overlap of 0.05 eV in r²SCAN with spin–orbit coupling.", "Within 0.3 eV of their bottom, the conduction bands have minima at the zone-boundary point k = (0.5, 0.5, 0) (one valley) and at a point near k = (0.55, 0, −0.19) (2 valleys, 0.07 eV higher). Here k is in the reciprocal axes of the conventional cell. Valleys with a barrier of under 15 meV between them count as one.", "If the real crystal has a gap, even HSE06 may leave it too narrow or closed, since the structure was relaxed without one, which can move the bonds that set it.", "The undoped crystal's own electrons and holes change the coefficient by 10 μV/K or more up to 10¹⁸ per cm³ at 300 K, up to 10¹⁹ at 600 K and up to 10²⁰ at 900 K, and the second set's often at heavier doping and lower temperature too. Those values, of which some even have their sign reversed, hang on the gap, and on giving electrons and holes the same relaxation time.", "The values without an axis are for grains of all orientations side by side. In so low a symmetry the axes are the conductivity's principal ones, which are found anew at each doping and temperature. It can conduct under 5% as well along the third as it does at best, so the coefficient there is of little use, and a few carriers of the other sign can set it.", "The remaining notes are on the crystal's structure and ground state.", "The ground state's bands, in r²SCAN+rVV10, touch or overlap only slightly, and that functional can close a real gap."]}, "run_times": {"this_property": ["r²SCAN single point (9 atoms, 54 k-points): 6 s on 4 vCPUs (AMD EPYC).", "r²SCAN single point (9 atoms, 525 k-points): 9 s on 16 vCPUs (AMD EPYC).", "r²SCAN single point with band energies, 3 runs (9 atoms, 288 k-points): from 7 s (bands at 63 k-points) to 29 s (bands at 1,215 k-points) on 16 vCPUs, summing to 50 s.", "r²SCAN single point with band energies (9 atoms, 288 k-points, bands at 25 k-points): 15 s on 4 vCPUs (AMD EPYC).", "r²SCAN+SOC single point with band energies, 9 runs (9 atoms, 400 k-points): from 19 s (bands at 13 k-points) to 45 s (bands at 20 k-points) on 16 vCPUs, summing to 5.0 min.", "Gaussian-process model of a hybrid's correction to the bands, 3 runs: 1 to 2 s each on 4 vCPUs, summing to 4 s.", "HSE06+SOC single point with band energies, 2 runs (9 atoms, 36 k-points, light settings): 99 s (bands at 18 k-points) and 1.7 min (bands at 14 k-points) on 16 vCPUs (AMD EPYC).", "BoltzTraP2, band interpolation and Boltzmann transport (9 atoms, 6 bands, 574 irreducible k-points): 29 s on 4 vCPUs (AMD EPYC).", "BoltzTraP2, band interpolation and search for valleys (9 atoms, 6 bands, 574 irreducible k-points): 20 s on 4 vCPUs (AMD EPYC).", "Together these used 2.6 vCPU-hours."]}}